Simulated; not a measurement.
{"formula": "CdZnSe2", "space_group": "P3m1", "property": "point defect", "of": {"defect": "Se on Zn's site"}, "method": {"name": "r²SCAN+rVV10 supercell at one k-point, searched from several starting structures in PBEsol, corrected for its size, and set against HSE06's band edges", "program": "VASP 6.6.1, with our DFT code for the band edges and the permittivity, and pydefect 0.10.1 for the correction"}, "notes": ["Charges from +4 to −2 were calculated, in a supercell of 48 atoms whose images lie 10.7 Å apart. There, at one mean-value k-point, away from Γ, VASP relaxed 27 defect structures with PBEsol, and then, with r²SCAN+rVV10, the best at each charge that the defect held. A relaxation stops, often at its first step in the second functional, once it is predicted to gain under 4 meV more in the first or 8 meV in the second, and that gain is counted. One that runs out of steps may have up to 50 meV left. The size correction (after Kumagai and Oba) uses a static permittivity of 9.5 to 9.7 by axis.", "The remaining notes are on the crystal's structure and ground state.", "The gap in r²SCAN+rVV10 is typically 20 to 30% too narrow, by our tests."], "caution": "Some of these results are doubtful; see the notes after them.", "values": {"host_band_gap_eV": 1.76, "stable_charges": [1, 0, -2], "further_charges_may_be_stable": true, "transition_levels": [{"charges": "+1/0", "above_valence_band_eV": 0.24, "below_conduction_band_eV": 1.52}, {"charges": "0/-2", "above_valence_band_eV": 1.41, "below_conduction_band_eV": 0.35}], "formation_energy_with_fermi_level_at_valence_band_top_eV": {"+2": 1.14, "+1": 1.05, "0": 1.28, "-1": 2.74, "-2": 4.09}, "formation_energy_with_fermi_level_in_mid_gap_eV": 1.28, "growth_for_these_energies": {"favours_the_defect": "most", "chemical_potentials_from_elements_at_0_K_eV": {"Se": 0.0, "Zn": -1.66}, "in_equilibrium_with": ["the phases into which the crystal would decompose, in its place", "elemental Se", "solid ZnSe from the Materials Project"]}, "opposite_growth": {"chemical_potentials_from_elements_at_0_K_eV": {"Se": -1.45, "Zn": -0.2}, "in_equilibrium_with": ["the phases into which the crystal would decompose, in its place", "elemental Cd", "solid CdSe from the Materials Project", "solid ZnSe from the Materials Project"], "adds_to_formation_energy_eV": 2.91}, "unpaired_electrons": {"+1": 1, "0": 0, "-2": 0}, "capture_of_a_carrier": {"charge_before": -2, "captures": "hole", "zero_phonon_line_eV": 1.35, "relaxation_energy_eV": 0.53, "mean_phonon_energy_meV": null, "huang_rhys_factor": null, "classical_barrier_to_nonradiative_capture_eV": null, "emission_peak_if_radiative_eV": 0.82, "emission_width_at_300_K_eV": 0.39}}, "structure": {"cell": {"a": 4.13, "c": 6.857}, "sites": [["Cd", "1a", 0, 0, 0], ["Zn", "1b", "1/3", "2/3", 0.492], ["Se", "1a", 0, 0, 0.3836], ["Se", "1b", "1/3", "2/3", 0.8476]], "relaxed_in": "r²SCAN+rVV10", "starting_structure": "a calculated one from the Open Quantum Materials Database"}, "ground_state": {"method": "r²SCAN+rVV10", "program": "our DFT code", "energy_above_hull_meV_per_atom": 29, "magnetic_order": "none"}, "notes_on_the_results": {"notes": ["Aligned by the mean electrostatic potential, HSE06's valence-band top lies 0.29 eV below r²SCAN+rVV10's, and its conduction-band bottom 0.26 eV above r²SCAN+rVV10's, whose gap is 1.21 eV with the supercell's settings. Unless it is said below, a deep level stays put while those edges move, so its depth changes by that edge's shift.", "The level (0/−2) takes more than one electron at once, but there the charge −1 lies 0.06 eV higher, so near that a negative U isn't shown.", "At a charge of +1, with one unpaired electron and 74% of the atoms' spin on two Se, it has 3 Se at 2.44 to 2.63 Å, where Zn had 4 Se at 2.44 to 2.50 Å (of which 1 Se is now 3.15 Å away), and lies 0.5 Å off the site. At a charge of 0, it has 3 Se at 2.45 to 2.63 Å, where Zn had 4 Se at 2.44 to 2.50 Å (of which 1 Se is now 3.47 Å away), and lies 0.9 Å off the site. At a charge of −2, it has 2 Se at 2.49 to 3.00 Å, 1 Zn at 2.52 Å and 1 Cd at 2.76 Å, where Zn had 4 Se at 2.44 to 2.50 Å (of which 2 Se are now 3.49 to 3.78 Å away), and lies 1.8 Å off the site, and one Se atom has moved 1.3 Å away from the defect's site.", "At a charge of +2 it or the atoms near it can rearrange, but the best such structure that was found misses being stable by 0.09 eV where it comes nearest: it has 4 Se at 2.41 to 2.69 Å, where Zn had 4 Se at 2.44 to 2.50 Å.", "These energies put the crystal 29 meV per atom above its competing phases of other formulas, which is within the functional's error, so it is taken as level with them, which narrows the chemical potentials' range or fixes them.", "At a charge of −2 the defect can capture a hole from the valence-band top, which frees 1.35 eV. The atoms then rearrange, by 27.7 amu^½ Å in mass-weighted distance, and give 0.53 eV to phonons, so the emission peaks at 0.82 eV. Of that relaxation, 0.07 eV is the correction for the cell's size, mostly for the ions' polarisation beyond it. The motion and its forces are only those within the cell. An atom moves by 1.5 Å or more, so that distance is too long if a like site lies nearer. By the forces that set off that motion, the phonons' mean energy is 11 meV, and so the Huang–Rhys factor is 48. That makes the band 0.18 eV wide at half its height in the cold, and 0.39 eV at 300 K. The two states' parabolas cross 0.31 eV up, which is the classical barrier to capture without light. Any error in HSE06's gap passes into these energies. This capture is at the level (−1/−2), 1.35 eV above the valence-band top and 0.41 eV below the conduction-band bottom. That isn't among the levels above, since the state at a charge of −1 misses being stable by 0.06 eV where it comes nearest. In that state, with one unpaired electron and 60% of the atoms' spin on one Se, it has 3 Se at 2.58 to 2.95 Å, where Zn had 4 Se at 2.44 to 2.50 Å (of which 1 Se is now 3.55 Å away), and lies 1.2 Å off the site. One pair of parabolas doesn't describe so long a move, so the phonons' energy, the Huang–Rhys factor and the barrier can't be trusted. In our tests in GaN, this method's emission peaks were 0.15 to 0.9 eV too low.", "The level (+1/0) lies inside r²SCAN's own valence band, and would leave the gap if it moved with that edge to HSE06's. Only the nearest neighbours are listed, so longer bonds may be left out.", "The remaining notes are on the crystal's structure and ground state.", "Another structure of this formula, one built by analogy in space group I-42d, lies 25 meV per atom below the crystal."], "on_the_method": {"known_error": "This sort of defect wasn't checked systematically, but donors' levels deeper than 0.1 eV were 0.4 eV from measured ones on average, and anion vacancies' 0.6 eV; formation energies were 0.5 eV off for Schottky and Frenkel pairs, nearly all in halides, and a like calculation of neutral oxygen vacancies was 0.8 eV off."}}, "run_times": {"this_property": ["Our DFT code, r²SCAN single point, 2 runs (4 atoms): 5 s (144 k-points) and 8 s (450 k-points) on 4 vCPUs (AMD EPYC).", "Our DFT code, r²SCAN single point with band energies, 2 runs (4 atoms, 144 k-points): 7 s (bands at 4 k-points) and 10 s (bands at 82 k-points) on 4 vCPUs (AMD EPYC).", "Our DFT code, HSE06 single point (4 atoms, 196 k-points): 22 s on 16 vCPUs (Intel Xeon).", "Our DFT code, r²SCAN single point with band energies (4 atoms, 240 k-points, bands at 4 k-points): 9 s on 4 vCPUs (Intel Xeon).", "Our DFT code, r²SCAN DFPT Γ-point phonons, permittivity and Born charges with their ground state (4 atoms, 288 k-points, 648-point k-mesh for the density and further k-points of its own for the field's response): 41 s on 16 vCPUs (Intel Xeon).", "pydefect, finite-size charge corrections, 27 runs: 2 to 5 s each on 4 vCPUs (Intel Xeon), summing to 70 s.", "Its runs, timed or not, include those on the perfect crystal, and any on an element, but not those behind its hull of competing phases."]}}